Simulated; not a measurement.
{"formula": "Cs2PoI6", "space_group": "Fm-3m", "property": "refractive index and optical absorption", "method": {"name": "r²SCAN+rVV10 by independent particles, moved to HSE06's gap, without excitons, local fields, phonons or spin–orbit coupling", "program": "dft", "known_error": "In our tests on 54 crystals with direct gaps over 1.2 eV, it missed the refractive index measured below the gap by 3% on average, while Abbe numbers were about a quarter too high, and absorption near the edge was often only half the measured."}, "notes": ["The onsets share the error of HSE06's gap. We have no test against measurement on compounds of Po or At, and in our tests on 56 of Tl, Pb or Bi, HSE06 without spin–orbit coupling missed the measured gap by 0.5 eV on average, and was usually too wide.", "The remaining notes are on the crystal's structure and ground state.", "Nearly all the compounds of Po from which the hull is built are copies of like elements' compounds, so a missing competing phase is likelier than usual.", "Without spin–orbit coupling, the gap in r²SCAN+rVV10 of a compound of Pb, Bi or Po can be far wider than the real one, as it is in PbTe and Bi₂Te₃.", "With spin–orbit coupling a gap in r²SCAN+rVV10 is usually too narrow, so it needn't be nearer the real one than the gap without."], "caution": "Some of these results are doubtful; see the notes after them.", "structure": {"cell": {"a": 11.786}, "sites": [["Cs", "8c", 0.25, 0.25, 0.25], ["Po", "4a", 0, 0, 0], ["I", "24e", 0.2542, 0, 0]], "relaxed_in": "r²SCAN+rVV10", "starting_structure": "a calculated one from the Materials Cloud three-dimensional crystals database, as copied in the data set Massive Atomic Diversity"}, "values": {"refractive_index_at_long_wavelengths": 2.38, "electronic_permittivity": 5.66, "refractive_index_at_589_nm": 2.74, "abbe_number": null, "onset_of_direct_absorption_at_1_per_μm_eV": 2.48, "onset_above_band_gap_eV": 0.3, "onset_of_direct_absorption_at_10_per_μm_eV": 2.63, "direct_absorption_at_589_nm_per_μm": 0, "efficiency_of_an_ideal_solar_cell_0.5_μm_thick_by_direct_absorption_percent": 11.1}, "ground_state": {"method": "r²SCAN+rVV10", "program": "dft", "energy_above_hull_meV_per_atom": 0, "magnetic_order": "none"}, "notes_on_the_results": {"notes": ["Every transition is moved up by 0.45 eV, which makes the least direct gap 2.48 eV, as in HSE06. The band gap in HSE06 is 2.18 eV, and without phonons nothing is absorbed between the two.", "The transition across r²SCAN+rVV10's least direct gap, at L, is allowed: its Kane energy 2|p|²/m is 3.49 eV, as a mean over polarisations. That is summed over the 2 transitions within about 0.03 eV of the lowest.", "Up to 9 eV, the mean ε₂, smoothed, has peaks of 7.2 at 3.1 eV, 12 at 3.7 eV and 6.4 at 7.1 eV.", "The index rises by 0.6219 from 656 to 486 nm, for an Abbe number of 2.8, which doesn't count, since the crystal absorbs at or near those wavelengths.", "Sunlight (AM1.5G) offers 11.0 mA/cm² above the band gap of 2.18 eV, of which a film 500 nm thick on a mirror, with no reflection at its front, absorbs 6.5 by direct transitions. With only the radiative loss of a perfect absorber with that gap, a film's efficiency would be 11.1%.", "Spin–orbit coupling, which is left out, narrows the least direct gap by 0.97 eV, and may move the onsets by as much. The absorption at 589 nm could then be much stronger. A solar cell's efficiency could be far from this one."]}, "run_times": {"this_property": ["HSE06 single point with band energies (9 atoms, 3×3×3 k-mesh, bands at 3 k-points): 63 s on 16 vCPUs (AMD EPYC).", "r²SCAN+rVV10 single point with independent-particle optics, 2 runs (9 atoms, 4×4×4 k-mesh): 22 s (1 k-point for the optics, 22 empty bands) and 2.5 min (68 empty bands) on 4 vCPUs (AMD EPYC).", "Together these used 28 vCPU-minutes."]}}